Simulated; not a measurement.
{"material": "amorphous Al₀.₈La₀.₂O₁.₀₉N₀.₂₇ on GaN", "family": "amorphous insulators on GaN and silicon carbide", "design": {"channel": "GaN", "host": "Al", "guest": "La", "share": 0.2, "nitrogen": 0.2}, "what": "one periodic stack of amorphous Al₀.₈La₀.₂O₁.₀₉N₀.₂₇ and GaN(0001), with two interfaces", "formula": "Al44Ga120La11H18N137O66", "method": "Quenched from the melt with the learned potential PET-MAD, and partly relaxed in r²SCAN with the channel's inner planes held. The barriers use this stack's line-up, HSE06 edges for the channel, and dielectric-dependent PBE0 edges for the vibrating glass. The channel is two mirrored halves, whose backs are capped with hydrogen and face each other across a gap.", "check_against_measurements": {"summary": "Barriers for holes were compared with 18 photoemission values from three groups, mostly of simple oxides on GaN. A change of insulator within one group's values was 0.63 eV off, against 1.03 eV for predicting no change, but among the metal oxides alone it was hardly better than predicting no change. Barriers for electrons failed the same check (1.6 eV off, no better than no change), and oxynitrides, the interface's own dipole and the other properties are unchecked.", "properties": {"barrier for holes": {"bar": "missed, with an error in a change of 0.63 eV, where 0.5 was allowed and predicting no change gives 1.03", "least_change_taken_as_resolved": "0.65 eV"}}, "failed": {"barrier for electrons": "an error in a change of 1.63 eV, against a bar of 0.50 and 1.60 for predicting no change"}}, "known_limit": "Against 12 measured cases on GaN and SiC, ten of this method's conduction edges were within about 0.8 eV, as often high as low. MgO's was about 3 eV too low, and that of an oxide of Al and Ti 1.5 eV too high. So a change in the barrier for electrons between insulators was no better than predicting none.", "caveats": ["By our own rule, a cell is partly crystallised if its cations' strongest Bragg peak is over half a perfect crystal's. Glassy ones have 0.15 to 0.4 of it, and some lie between.", "The hybrid's gaps of these glasses can miss those of real films by about 2 eV either way. Silica's is 9.9 eV against a measured 8.9 (Afanas'ev and Stesmans, 2000), and MgO's barriers on GaN are 2.3 eV for holes and 0.1 for electrons, against a measured 1.2 and 2.8 (Supardan and colleagues, 2019)."], "against_photoemission": "This very pair wasn't compared. In the check's Al₂O₃ on GaN, the insulator's conduction edge over the channel's valence edge is 0.13 eV above the median of 3 series of measurements (whose values span 0.8 eV), and the barrier for holes is within 0.1 eV of the median of 2 series of measurements (whose values span 0.8 eV). Nitrogen moves the valence edge, and this design may miss by another amount.", "quench_ps": 13.8, "partly_crystallised": false, "strongest_bragg_peak_of_the_cations": 0.174, "barriers_ev": {"electrons": 2.444, "holes": -0.308}, "r2scan_gap_at_one_k_point_ev": 1.039, "largest_force_left_ev_angstrom": 0.144, "structure_from_learned_potential": {"lattice_angstrom": [[9.567, 5.524, 0.0], [-9.567, 5.524, 0.0], [0.0, 0.0, 47.415]], "sites_fractional": [["Ga", 0.0033, 0.502, 0.5891], ["Ga", 0.1658, 0.8312, 0.5953], ["Ga", 0.0085, 0.9982, 0.5923], ["Ga", 0.165, 0.3298, 0.5903], ["Ga", 0.3323, 0.6645, 0.5884], ["Ga", 0.3366, 0.1693, 0.5945], ["Ga", 0.4998, 0.499, 0.5897], ["Ga", 0.6659, 0.832, 0.5894], ["Ga", 0.498, 0.9999, 0.5895], ["Ga", 0.6688, 0.3336, 0.5886], ["Ga", 0.8323, 0.6664, 0.5956], ["Ga", 0.8348, 0.1691, 0.5945], ["N", 0.1686, 0.6686, 0.5777], ["N", 0.33, 0.9995, 0.5788], ["N", 0.1702, 0.166, 0.5783], ["N", 0.3323, 0.499, 0.577], ["N", 0.4991, 0.8326, 0.5771], ["N", 0.5008, 0.3326, 0.5774], ["N", 0.6694, 0.6669, 0.578], ["N", 0.8375, 0.0026, 0.581], ["N", 0.6691, 0.1646, 0.5784], ["N", 0.8356, 0.5045, 0.5783], ["N", 0.9988, 0.8268, 0.5793], ["N", 0.9978, 0.3307, 0.5782], ["Ga", 0.1669, 0.6682, 0.5365], ["Ga", 0.3314, 0.9999, 0.5376], ["Ga", 0.1678, 0.1661, 0.5372], ["Ga", 0.3332, 0.4996, 0.536], ["Ga", 0.4999, 0.8333, 0.5359], ["Ga", 0.4988, 0.3321, 0.5366], ["Ga", 0.668, 0.6663, 0.5369], ["Ga", 0.8351, 0.0015, 0.5377], ["Ga", 0.6676, 0.1663, 0.5367], ["Ga", 0.8337, 0.5021, 0.5369], ["Ga", 0.9998, 0.8315, 0.538], ["Ga", 0.9994, 0.3324, 0.5368], ["N", 0.0, 0.5, 0.5235], ["N", 0.1667, 0.8333, 0.5235], ["N", 0.0, 0.0, 0.5235], ["N", 0.1667, 0.3333, 0.5235], ["N", 0.3333, 0.6667, 0.5235], ["N", 0.3333, 0.1667, 0.5235], ["N", 0.5, 0.5, 0.5235], ["N", 0.6667, 0.8333, 0.5235], ["N", 0.5, 0.0, 0.5235], ["N", 0.6667, 0.3333, 0.5235], ["N", 0.8333, 0.6667, 0.5235], ["N", 0.8333, 0.1667, 0.5235], ["Ga", 0.0, 0.5, 0.4822], ["Ga", 0.1667, 0.8333, 0.4822], ["Ga", 0.0, 0.0, 0.4822], ["Ga", 0.1667, 0.3333, 0.4822], ["Ga", 0.3333, 0.6667, 0.4822], ["Ga", 0.3333, 0.1667, 0.4822], ["Ga", 0.5, 0.5, 0.4822], ["Ga", 0.6667, 0.8333, 0.4822], ["Ga", 0.5, 0.0, 0.4822], ["Ga", 0.6667, 0.3333, 0.4822], ["Ga", 0.8333, 0.6667, 0.4822], ["Ga", 0.8333, 0.1667, 0.4822], ["N", 0.1667, 0.6667, 0.4687], ["N", 0.3333, 1.0, 0.4687], ["N", 0.1667, 0.1667, 0.4687], ["N", 0.3333, 0.5, 0.4687], ["N", 0.5, 0.8333, 0.4687], ["N", 0.5, 0.3333, 0.4687], ["N", 0.6667, 0.6667, 0.4687], ["N", 0.8333, 1.0, 0.4687], ["N", 0.6667, 0.1667, 0.4687], ["N", 0.8333, 0.5, 0.4687], ["N", 0.0, 0.8333, 0.4687], ["N", 1.0, 0.3333, 0.4687], ["Ga", 0.1667, 0.6667, 0.4274], ["Ga", 0.3333, 1.0, 0.4274], ["Ga", 0.1667, 0.1667, 0.4274], ["Ga", 0.3333, 0.5, 0.4274], ["Ga", 0.5, 0.8333, 0.4274], ["Ga", 0.5, 0.3333, 0.4274], ["Ga", 0.6667, 0.6667, 0.4274], ["Ga", 0.8333, 1.0, 0.4274], ["Ga", 0.6667, 0.1667, 0.4274], ["Ga", 0.8333, 0.5, 0.4274], ["Ga", 0.0, 0.8333, 0.4274], ["Ga", 1.0, 0.3333, 0.4274], ["N", 0.0, 0.5, 0.4139], ["N", 0.1667, 0.8333, 0.4139], ["N", 0.0, 0.0, 0.4139], ["N", 0.1667, 0.3333, 0.4139], ["N", 0.3333, 0.6667, 0.4139], ["N", 0.3333, 0.1667, 0.4139], ["N", 0.5, 0.5, 0.4139], ["N", 0.6667, 0.8333, 0.4139], ["N", 0.5, 0.0, 0.4139], ["N", 0.6667, 0.3333, 0.4139], ["N", 0.8333, 0.6667, 0.4139], ["N", 0.8333, 0.1667, 0.4139], ["Ga", 0.0, 0.5, 0.3726], ["Ga", 0.1667, 0.8333, 0.3726], ["Ga", 0.0, 0.0, 0.3726], ["Ga", 0.1667, 0.3333, 0.3726], ["Ga", 0.3333, 0.6667, 0.3726], ["Ga", 0.3333, 0.1667, 0.3726], ["Ga", 0.5, 0.5, 0.3726], ["Ga", 0.6667, 0.8333, 0.3726], ["Ga", 0.5, 0.0, 0.3726], ["Ga", 0.6667, 0.3333, 0.3726], ["Ga", 0.8333, 0.6667, 0.3726], ["Ga", 0.8333, 0.1667, 0.3726], ["N", 0.1667, 0.6667, 0.3591], ["N", 0.3333, 1.0, 0.3591], ["N", 0.1667, 0.1667, 0.3591], ["N", 0.3333, 0.5, 0.3591], ["N", 0.5, 0.8333, 0.3591], ["N", 0.5, 0.3333, 0.3591], ["N", 0.6667, 0.6667, 0.3591], ["N", 0.8333, 1.0, 0.3591], ["N", 0.6667, 0.1667, 0.3591], ["N", 0.8333, 0.5, 0.3591], ["N", 0.0, 0.8333, 0.3591], ["N", 1.0, 0.3333, 0.3591], ["H", 0.3333, 1.0, 0.3376], ["H", 0.1667, 0.1667, 0.3376], ["H", 0.3333, 0.5, 0.3376], ["H", 0.5, 0.8333, 0.3376], ["H", 0.6667, 0.6667, 0.3376], ["H", 0.6667, 0.1667, 0.3376], ["H", 0.8333, 0.5, 0.3376], ["H", 0.0, 0.8333, 0.3376], ["H", 1.0, 0.3333, 0.3376], ["Ga", 0.994, 0.5017, 0.9973], ["Ga", 0.1617, 0.834, 0.0013], ["Ga", 0.0001, 0.0056, 0.0037], ["Ga", 0.1685, 0.3433, 0.9985], ["Ga", 0.336, 0.6752, 0.0013], ["Ga", 0.3322, 0.1704, 0.0001], ["Ga", 0.4983, 0.503, 0.0037], ["Ga", 0.6665, 0.8397, 0.0032], ["Ga", 0.4988, 0.0071, 0.0023], ["Ga", 0.6637, 0.3357, 0.9994], ["Ga", 0.8262, 0.6689, 0.0], ["Ga", 0.8336, 0.1756, 0.9955], ["N", 0.163, 0.6663, 0.0118], ["N", 0.3285, 0.9987, 0.0147], ["N", 0.1672, 0.1758, 0.0135], ["N", 0.3325, 0.5069, 0.0142], ["N", 0.4998, 0.8402, 0.0146], ["N", 0.4985, 0.3354, 0.0145], ["N", 0.6649, 0.6719, 0.015], ["N", 0.8334, 0.0096, 0.0135], ["N", 0.668, 0.172, 0.0134], ["N", 0.8312, 0.5037, 0.0129], ["N", 0.995, 0.8334, 0.0146], ["N", 0.0006, 0.3405, 0.012], ["Ga", 0.1653, 0.6656, 0.0543], ["Ga", 0.3327, 0.9998, 0.0553], ["Ga", 0.1679, 0.169, 0.0548], ["Ga", 0.3323, 0.5001, 0.0552], ["Ga", 0.4998, 0.8342, 0.0557], ["Ga", 0.5003, 0.3327, 0.0552], ["Ga", 0.6673, 0.6673, 0.0558], ["Ga", 0.8336, 0.0028, 0.0549], ["Ga", 0.6683, 0.168, 0.0544], ["Ga", 0.8333, 0.5001, 0.0543], ["Ga", 0.9992, 0.8327, 0.0554], ["Ga", 0.9998, 0.3341, 0.0536], ["N", 0.0, 0.5, 0.0683], ["N", 0.1667, 0.8333, 0.0683], ["N", 0.0, 0.0, 0.0683], ["N", 0.1667, 0.3333, 0.0683], ["N", 0.3333, 0.6667, 0.0683], ["N", 0.3333, 0.1667, 0.0683], ["N", 0.5, 0.5, 0.0683], ["N", 0.6667, 0.8333, 0.0683], ["N", 0.5, 0.0, 0.0683], ["N", 0.6667, 0.3333, 0.0683], ["N", 0.8333, 0.6667, 0.0683], ["N", 0.8333, 0.1667, 0.0683], ["Ga", 0.0, 0.5, 0.1096], ["Ga", 0.1667, 0.8333, 0.1096], ["Ga", 0.0, 0.0, 0.1096], ["Ga", 0.1667, 0.3333, 0.1096], ["Ga", 0.3333, 0.6667, 0.1096], ["Ga", 0.3333, 0.1667, 0.1096], ["Ga", 0.5, 0.5, 0.1096], ["Ga", 0.6667, 0.8333, 0.1096], ["Ga", 0.5, 0.0, 0.1096], ["Ga", 0.6667, 0.3333, 0.1096], ["Ga", 0.8333, 0.6667, 0.1096], ["Ga", 0.8333, 0.1667, 0.1096], ["N", 0.1667, 0.6667, 0.1231], ["N", 0.3333, 1.0, 0.1231], ["N", 0.1667, 0.1667, 0.1231], ["N", 0.3333, 0.5, 0.1231], ["N", 0.5, 0.8333, 0.1231], ["N", 0.5, 0.3333, 0.1231], ["N", 0.6667, 0.6667, 0.1231], ["N", 0.8333, 1.0, 0.1231], ["N", 0.6667, 0.1667, 0.1231], ["N", 0.8333, 0.5, 0.1231], ["N", 0.0, 0.8333, 0.1231], ["N", 1.0, 0.3333, 0.1231], ["Ga", 0.1667, 0.6667, 0.1643], ["Ga", 0.3333, 1.0, 0.1643], ["Ga", 0.1667, 0.1667, 0.1643], ["Ga", 0.3333, 0.5, 0.1643], ["Ga", 0.5, 0.8333, 0.1643], ["Ga", 0.5, 0.3333, 0.1643], ["Ga", 0.6667, 0.6667, 0.1643], ["Ga", 0.8333, 1.0, 0.1643], ["Ga", 0.6667, 0.1667, 0.1643], ["Ga", 0.8333, 0.5, 0.1643], ["Ga", 0.0, 0.8333, 0.1643], ["Ga", 1.0, 0.3333, 0.1643], ["N", 0.0, 0.5, 0.1778], ["N", 0.1667, 0.8333, 0.1778], ["N", 0.0, 0.0, 0.1778], ["N", 0.1667, 0.3333, 0.1778], ["N", 0.3333, 0.6667, 0.1778], ["N", 0.3333, 0.1667, 0.1778], ["N", 0.5, 0.5, 0.1778], ["N", 0.6667, 0.8333, 0.1778], ["N", 0.5, 0.0, 0.1778], ["N", 0.6667, 0.3333, 0.1778], ["N", 0.8333, 0.6667, 0.1778], ["N", 0.8333, 0.1667, 0.1778], ["Ga", 0.0, 0.5, 0.2191], ["Ga", 0.1667, 0.8333, 0.2191], ["Ga", 0.0, 0.0, 0.2191], ["Ga", 0.1667, 0.3333, 0.2191], ["Ga", 0.3333, 0.6667, 0.2191], ["Ga", 0.3333, 0.1667, 0.2191], ["Ga", 0.5, 0.5, 0.2191], ["Ga", 0.6667, 0.8333, 0.2191], ["Ga", 0.5, 0.0, 0.2191], ["Ga", 0.6667, 0.3333, 0.2191], ["Ga", 0.8333, 0.6667, 0.2191], ["Ga", 0.8333, 0.1667, 0.2191], ["N", 0.1667, 0.6667, 0.2326], ["N", 0.3333, 1.0, 0.2326], ["N", 0.1667, 0.1667, 0.2326], ["N", 0.3333, 0.5, 0.2326], ["N", 0.5, 0.8333, 0.2326], ["N", 0.5, 0.3333, 0.2326], ["N", 0.6667, 0.6667, 0.2326], ["N", 0.8333, 1.0, 0.2326], ["N", 0.6667, 0.1667, 0.2326], ["N", 0.8333, 0.5, 0.2326], ["N", 0.0, 0.8333, 0.2326], ["N", 1.0, 0.3333, 0.2326], ["H", 0.3333, 1.0, 0.2541], ["H", 0.1667, 0.1667, 0.2541], ["H", 0.3333, 0.5, 0.2541], ["H", 0.5, 0.8333, 0.2541], ["H", 0.6667, 0.6667, 0.2541], ["H", 0.6667, 0.1667, 0.2541], ["H", 0.8333, 0.5, 0.2541], ["H", 0.0, 0.8333, 0.2541], ["H", 1.0, 0.3333, 0.2541], ["La", 0.2136, 0.6786, 0.8987], ["O", 0.5292, 0.8907, 0.9125], ["O", 0.6374, 0.3777, 0.7407], ["La", 0.002, 0.181, 0.9285], ["O", 0.4819, 0.0427, 0.7271], ["N", 0.8816, 0.7417, 0.6946], ["O", 0.8939, 0.385, 0.7715], ["Al", 0.9312, 0.8599, 0.6526], ["O", 0.9389, 0.1888, 0.881], ["Al", 0.2436, 0.1751, 0.7474], ["O", 0.0507, 0.0315, 0.8111], ["Al", 0.9649, 0.6753, 0.9454], ["Al", 0.9914, 0.8816, 0.8999], ["O", 0.8653, 0.7487, 0.8199], ["O", 0.6851, 0.3496, 0.628], ["N", 0.8776, 0.9772, 0.6705], ["Al", 0.6031, 0.0274, 0.8269], ["O", 0.9613, 0.5174, 0.9562], ["O", 0.0074, 0.2704, 0.6821], ["Al", 0.5069, 0.0062, 0.8903], ["N", 0.268, 0.1599, 0.7095], ["Al", 0.7735, 0.834, 0.6946], ["Al", 0.1778, 0.636, 0.7258], ["O", 0.3859, 0.0152, 0.6793], ["O", 0.838, 0.2069, 0.6345], ["O", 0.1513, 0.4441, 0.8269], ["Al", 0.9892, 0.5762, 0.7748], ["N", 0.8103, 0.6825, 0.6373], ["Al", 0.4992, 0.5424, 0.8905], ["Al", 0.4235, 0.3353, 0.8492], ["O", 0.0992, 0.1813, 0.7599], ["O", 0.6501, 0.8905, 0.827], ["La", 0.736, 0.9045, 0.8739], ["N", 0.6488, 0.3341, 0.9586], ["O", 0.174, 0.8515, 0.7241], ["O", 0.4263, 0.9374, 0.8179], ["Al", 0.5042, 0.7447, 0.7076], ["Al", 0.6568, 0.7971, 0.7533], ["Al", 0.4896, 0.1583, 0.9486], ["Al", 0.9695, 0.0681, 0.7827], ["Al", 0.5653, 0.7591, 0.802], ["O", 0.0357, 0.5681, 0.8696], ["O", 0.3702, 0.352, 0.7571], ["N", 0.6016, 0.3746, 0.8572], ["La", 0.5077, 0.2775, 0.7854], ["Al", 0.2983, 0.8515, 0.8432], ["O", 0.3101, 0.6998, 0.8546], ["Al", 0.2992, 0.0649, 0.8902], ["Al", 0.8325, 0.7524, 0.7844], ["O", 0.6708, 0.8522, 0.9631], ["Al", 0.1471, 0.433, 0.6914], ["N", 0.4931, 0.4936, 0.63], ["N", 0.8687, 0.9258, 0.9154], ["O", 0.6866, 0.8793, 0.7197], ["N", 0.3719, 0.46, 0.8621], ["La", 0.4888, 0.433, 0.7147], ["Al", 0.0314, 0.888, 0.8298], ["Al", 0.486, 0.8245, 0.6426], ["Al", 0.3431, 0.9979, 0.6436], ["O", 0.158, 0.0132, 0.9143], ["O", 0.9878, 0.9149, 0.8643], ["O", 0.663, 0.6724, 0.8772], ["O", 0.1821, 0.3415, 0.6286], ["La", 0.3661, 0.8861, 0.7675], ["N", 0.1878, 0.8232, 0.6352], ["Al", 0.3145, 0.0223, 0.7136], ["N", 0.3206, 0.9185, 0.8801], ["Al", 0.6147, 0.3283, 0.8935], ["O", 0.395, 0.5769, 0.9144], ["O", 0.0076, 0.5087, 0.6287], ["La", 0.8166, 0.5837, 0.8566], ["Al", 0.1548, 0.6523, 0.6471], ["O", 0.2004, 0.3845, 0.9598], ["Al", 0.6345, 0.4928, 0.9476], ["O", 0.1532, 0.8387, 0.828], ["O", 0.617, 0.4414, 0.6738], ["Al", 0.6326, 0.6599, 0.6443], ["Al", 0.0291, 0.4956, 0.8366], ["Al", 0.3613, 0.5301, 0.9492], ["O", 0.9899, 0.5762, 0.7266], ["O", 0.9995, 0.9866, 0.9641], ["O", 0.1224, 0.8203, 0.9612], ["O", 0.5232, 0.638, 0.7341], ["O", 0.4005, 0.6184, 0.8067], ["O", 0.3552, 0.2956, 0.8149], ["Al", 0.8403, 0.2718, 0.8018], ["Al", 0.9903, 0.7371, 0.7251], ["O", 0.8723, 0.3294, 0.8392], ["Al", 0.811, 0.2435, 0.8731], ["O", 0.7125, 0.1368, 0.6876], ["O", 0.9282, 0.6998, 0.7627], ["O", 0.8491, 0.905, 0.7669], ["O", 0.5724, 0.449, 0.9125], ["Al", 0.813, 0.3416, 0.9415], ["O", 0.4826, 0.9703, 0.6287], ["N", 0.7818, 0.339, 0.9031], ["O", 0.6509, 0.6803, 0.7831], ["O", 0.8573, 0.4543, 0.6753], ["O", 0.3014, 0.4387, 0.678], ["O", 0.1618, 0.5946, 0.6811], ["O", 0.3293, 0.6521, 0.6327], ["O", 0.3779, 0.6966, 0.9618], ["O", 0.4986, 0.5095, 0.9642], ["O", 0.5048, 0.8546, 0.6784], ["Al", 0.8484, 0.1285, 0.6689], ["O", 0.1706, 0.6456, 0.7662], ["O", 0.9915, 0.7254, 0.9099], ["O", 0.5616, 0.8563, 0.7727], ["N", 0.8022, 0.6686, 0.9586], ["O", 0.6066, 0.6902, 0.6801], ["O", 0.6593, 0.1642, 0.8014], ["O", 0.3204, 0.0846, 0.7642], ["O", 0.361, 0.7464, 0.7241], ["Al", 0.8448, 0.3702, 0.6435], ["La", 0.7998, 0.3407, 0.7232], ["Al", 0.5357, 0.0156, 0.694], ["Al", 0.1618, 0.9945, 0.9513], ["Al", 0.8183, 0.845, 0.9487], ["Al", 0.326, 0.5619, 0.8396], ["O", 0.1611, 0.4619, 0.7274], ["N", 0.3266, 0.136, 0.9618], ["Al", 0.7993, 0.5765, 0.6719], ["Al", 0.3302, 0.4848, 0.6421], ["O", 0.9664, 0.5659, 0.8119], ["N", 0.8534, 0.2112, 0.9566], ["La", 0.1118, 0.2169, 0.8433], ["La", 0.2313, 0.442, 0.7731], ["O", 0.6197, 0.8008, 0.6281], ["O", 0.0501, 0.9894, 0.6297], ["O", 0.4792, 0.1491, 0.9094], ["O", 0.5047, 0.0068, 0.962], ["N", 0.6464, 0.0784, 0.8648], ["Al", 0.5307, 0.348, 0.6426], ["N", 0.371, 0.1757, 0.6343], ["Al", 0.5256, 0.8641, 0.9484], ["O", 0.9315, 0.1805, 0.8019], ["O", 0.291, 0.1812, 0.8678], ["La", 0.1597, 0.1697, 0.6669]]}, "structure_after_r2scan": {"lattice_angstrom": [[9.567, 5.524, 0.0], [-9.567, 5.524, 0.0], [0.0, 0.0, 47.415]], "sites_fractional": [["Ga", 0.0034, 0.5006, 0.5892], ["Ga", 0.1666, 0.8299, 0.5955], ["Ga", 0.0093, 0.9962, 0.5927], ["Ga", 0.1653, 0.3284, 0.5903], ["Ga", 0.3327, 0.663, 0.589], ["Ga", 0.3374, 0.1677, 0.5946], ["Ga", 0.5002, 0.4978, 0.5898], ["Ga", 0.6661, 0.8303, 0.5896], ["Ga", 0.4987, 0.9982, 0.5897], ["Ga", 0.6693, 0.3323, 0.5887], ["Ga", 0.8329, 0.6652, 0.5956], ["Ga", 0.8353, 0.1676, 0.5942], ["N", 0.1694, 0.6669, 0.5777], ["N", 0.331, 0.9982, 0.5787], ["N", 0.1702, 0.1642, 0.5783], ["N", 0.3328, 0.4981, 0.5769], ["N", 0.4994, 0.8309, 0.5771], ["N", 0.5016, 0.3315, 0.5773], ["N", 0.67, 0.6657, 0.5778], ["N", 0.8379, 0.0009, 0.5808], ["N", 0.6692, 0.1632, 0.5782], ["N", 0.8362, 0.503, 0.5781], ["N", 0.9996, 0.8257, 0.5791], ["N", 0.9982, 0.3298, 0.578], ["Ga", 0.1671, 0.6681, 0.5368], ["Ga", 0.3316, 0.9998, 0.5378], ["Ga", 0.1678, 0.1658, 0.5374], ["Ga", 0.3332, 0.4997, 0.5362], ["Ga", 0.4997, 0.8331, 0.5362], ["Ga", 0.499, 0.332, 0.5367], ["Ga", 0.6682, 0.6662, 0.537], ["Ga", 0.8352, 0.0013, 0.538], ["Ga", 0.6675, 0.166, 0.5369], ["Ga", 0.8339, 0.5022, 0.5371], ["Ga", 0.9998, 0.8313, 0.5381], ["Ga", 0.9995, 0.3324, 0.5369], ["N", 0.0, 0.5, 0.5235], ["N", 0.1667, 0.8333, 0.5235], ["N", 0.0, 0.0, 0.5235], ["N", 0.1667, 0.3333, 0.5235], ["N", 0.3333, 0.6667, 0.5235], ["N", 0.3333, 0.1667, 0.5235], ["N", 0.5, 0.5, 0.5235], ["N", 0.6667, 0.8333, 0.5235], ["N", 0.5, 0.0, 0.5235], ["N", 0.6667, 0.3333, 0.5235], ["N", 0.8333, 0.6667, 0.5235], ["N", 0.8333, 0.1667, 0.5235], ["Ga", 0.0, 0.5, 0.4822], ["Ga", 0.1667, 0.8333, 0.4822], ["Ga", 0.0, 0.0, 0.4822], ["Ga", 0.1667, 0.3333, 0.4822], ["Ga", 0.3333, 0.6667, 0.4822], ["Ga", 0.3333, 0.1667, 0.4822], ["Ga", 0.5, 0.5, 0.4822], ["Ga", 0.6667, 0.8333, 0.4822], ["Ga", 0.5, 0.0, 0.4822], ["Ga", 0.6667, 0.3333, 0.4822], ["Ga", 0.8333, 0.6667, 0.4822], ["Ga", 0.8333, 0.1667, 0.4822], ["N", 0.1667, 0.6667, 0.4687], ["N", 0.3333, 1.0, 0.4687], ["N", 0.1667, 0.1667, 0.4687], ["N", 0.3333, 0.5, 0.4687], ["N", 0.5, 0.8333, 0.4687], ["N", 0.5, 0.3333, 0.4687], ["N", 0.6667, 0.6667, 0.4687], ["N", 0.8333, 1.0, 0.4687], ["N", 0.6667, 0.1667, 0.4687], ["N", 0.8333, 0.5, 0.4687], ["N", 0.0, 0.8333, 0.4687], ["N", 1.0, 0.3333, 0.4687], ["Ga", 0.1667, 0.6667, 0.4274], ["Ga", 0.3333, 1.0, 0.4274], ["Ga", 0.1667, 0.1667, 0.4274], ["Ga", 0.3333, 0.5, 0.4274], ["Ga", 0.5, 0.8333, 0.4274], ["Ga", 0.5, 0.3333, 0.4274], ["Ga", 0.6667, 0.6667, 0.4274], ["Ga", 0.8333, 1.0, 0.4274], ["Ga", 0.6667, 0.1667, 0.4274], ["Ga", 0.8333, 0.5, 0.4274], ["Ga", 0.0, 0.8333, 0.4274], ["Ga", 1.0, 0.3333, 0.4274], ["N", 0.0, 0.5, 0.4139], ["N", 0.1667, 0.8333, 0.4139], ["N", 0.0, 0.0, 0.4139], ["N", 0.1667, 0.3333, 0.4139], ["N", 0.3333, 0.6667, 0.4139], ["N", 0.3333, 0.1667, 0.4139], ["N", 0.5, 0.5, 0.4139], ["N", 0.6667, 0.8333, 0.4139], ["N", 0.5, 0.0, 0.4139], ["N", 0.6667, 0.3333, 0.4139], ["N", 0.8333, 0.6667, 0.4139], ["N", 0.8333, 0.1667, 0.4139], ["Ga", 0.0, 0.5, 0.3726], ["Ga", 0.1667, 0.8333, 0.3726], ["Ga", 0.0, 0.0, 0.3726], ["Ga", 0.1667, 0.3333, 0.3726], ["Ga", 0.3333, 0.6667, 0.3726], ["Ga", 0.3333, 0.1667, 0.3726], ["Ga", 0.5, 0.5, 0.3726], ["Ga", 0.6667, 0.8333, 0.3726], ["Ga", 0.5, 0.0, 0.3726], ["Ga", 0.6667, 0.3333, 0.3726], ["Ga", 0.8333, 0.6667, 0.3726], ["Ga", 0.8333, 0.1667, 0.3726], ["N", 0.1667, 0.6667, 0.3591], ["N", 0.3333, 1.0, 0.3591], ["N", 0.1667, 0.1667, 0.3591], ["N", 0.3333, 0.5, 0.3591], ["N", 0.5, 0.8333, 0.3591], ["N", 0.5, 0.3333, 0.3591], ["N", 0.6667, 0.6667, 0.3591], ["N", 0.8333, 1.0, 0.3591], ["N", 0.6667, 0.1667, 0.3591], ["N", 0.8333, 0.5, 0.3591], ["N", 0.0, 0.8333, 0.3591], ["N", 1.0, 0.3333, 0.3591], ["H", 0.3333, 1.0, 0.3376], ["H", 0.1667, 0.1667, 0.3376], ["H", 0.3333, 0.5, 0.3376], ["H", 0.5, 0.8333, 0.3376], ["H", 0.6667, 0.6667, 0.3376], ["H", 0.6667, 0.1667, 0.3376], ["H", 0.8333, 0.5, 0.3376], ["H", 0.0, 0.8333, 0.3376], ["H", 1.0, 0.3333, 0.3376], ["Ga", 0.9936, 0.4989, 0.997], ["Ga", 0.1616, 0.8314, 0.0011], ["Ga", 0.0003, 0.0033, 0.0032], ["Ga", 0.1684, 0.3416, 0.9982], ["Ga", 0.3364, 0.673, 0.0009], ["Ga", 0.3324, 0.1681, 0.9996], ["Ga", 0.4986, 0.5011, 0.0033], ["Ga", 0.667, 0.8377, 0.0028], ["Ga", 0.4987, 0.0043, 0.0019], ["Ga", 0.6636, 0.3331, 0.9991], ["Ga", 0.8264, 0.6663, 0.9996], ["Ga", 0.8339, 0.1735, 0.9951], ["N", 0.1635, 0.6643, 0.0118], ["N", 0.3286, 0.9963, 0.0145], ["N", 0.1674, 0.174, 0.0133], ["N", 0.3332, 0.5053, 0.0141], ["N", 0.5005, 0.8383, 0.0145], ["N", 0.4985, 0.3337, 0.0143], ["N", 0.6652, 0.6701, 0.0148], ["N", 0.8339, 0.0072, 0.0134], ["N", 0.6676, 0.1695, 0.0133], ["N", 0.8312, 0.5014, 0.0128], ["N", 0.9953, 0.8313, 0.0145], ["N", 0.0009, 0.3388, 0.0121], ["Ga", 0.1652, 0.6654, 0.0541], ["Ga", 0.3327, 0.9996, 0.0551], ["Ga", 0.1678, 0.169, 0.0545], ["Ga", 0.3324, 0.5, 0.055], ["Ga", 0.4999, 0.8342, 0.0554], ["Ga", 0.5002, 0.3325, 0.055], ["Ga", 0.6673, 0.6672, 0.0555], ["Ga", 0.8336, 0.0027, 0.0546], ["Ga", 0.6681, 0.1678, 0.0542], ["Ga", 0.8332, 0.4999, 0.0541], ["Ga", 0.999, 0.8324, 0.0552], ["Ga", 0.9998, 0.334, 0.0534], ["N", 0.0, 0.5, 0.0683], ["N", 0.1667, 0.8333, 0.0683], ["N", 0.0, 0.0, 0.0683], ["N", 0.1667, 0.3333, 0.0683], ["N", 0.3333, 0.6667, 0.0683], ["N", 0.3333, 0.1667, 0.0683], ["N", 0.5, 0.5, 0.0683], ["N", 0.6667, 0.8333, 0.0683], ["N", 0.5, 0.0, 0.0683], ["N", 0.6667, 0.3333, 0.0683], ["N", 0.8333, 0.6667, 0.0683], ["N", 0.8333, 0.1667, 0.0683], ["Ga", 0.0, 0.5, 0.1096], ["Ga", 0.1667, 0.8333, 0.1096], ["Ga", 0.0, 0.0, 0.1096], ["Ga", 0.1667, 0.3333, 0.1096], ["Ga", 0.3333, 0.6667, 0.1096], ["Ga", 0.3333, 0.1667, 0.1096], ["Ga", 0.5, 0.5, 0.1096], ["Ga", 0.6667, 0.8333, 0.1096], ["Ga", 0.5, 0.0, 0.1096], ["Ga", 0.6667, 0.3333, 0.1096], ["Ga", 0.8333, 0.6667, 0.1096], ["Ga", 0.8333, 0.1667, 0.1096], ["N", 0.1667, 0.6667, 0.1231], ["N", 0.3333, 1.0, 0.1231], ["N", 0.1667, 0.1667, 0.1231], ["N", 0.3333, 0.5, 0.1231], ["N", 0.5, 0.8333, 0.1231], ["N", 0.5, 0.3333, 0.1231], ["N", 0.6667, 0.6667, 0.1231], ["N", 0.8333, 1.0, 0.1231], ["N", 0.6667, 0.1667, 0.1231], ["N", 0.8333, 0.5, 0.1231], ["N", 0.0, 0.8333, 0.1231], ["N", 1.0, 0.3333, 0.1231], ["Ga", 0.1667, 0.6667, 0.1643], ["Ga", 0.3333, 1.0, 0.1643], ["Ga", 0.1667, 0.1667, 0.1643], ["Ga", 0.3333, 0.5, 0.1643], ["Ga", 0.5, 0.8333, 0.1643], ["Ga", 0.5, 0.3333, 0.1643], ["Ga", 0.6667, 0.6667, 0.1643], ["Ga", 0.8333, 1.0, 0.1643], ["Ga", 0.6667, 0.1667, 0.1643], ["Ga", 0.8333, 0.5, 0.1643], ["Ga", 0.0, 0.8333, 0.1643], ["Ga", 1.0, 0.3333, 0.1643], ["N", 0.0, 0.5, 0.1778], ["N", 0.1667, 0.8333, 0.1778], ["N", 0.0, 0.0, 0.1778], ["N", 0.1667, 0.3333, 0.1778], ["N", 0.3333, 0.6667, 0.1778], ["N", 0.3333, 0.1667, 0.1778], ["N", 0.5, 0.5, 0.1778], ["N", 0.6667, 0.8333, 0.1778], ["N", 0.5, 0.0, 0.1778], ["N", 0.6667, 0.3333, 0.1778], ["N", 0.8333, 0.6667, 0.1778], ["N", 0.8333, 0.1667, 0.1778], ["Ga", 0.0, 0.5, 0.2191], ["Ga", 0.1667, 0.8333, 0.2191], ["Ga", 0.0, 0.0, 0.2191], ["Ga", 0.1667, 0.3333, 0.2191], ["Ga", 0.3333, 0.6667, 0.2191], ["Ga", 0.3333, 0.1667, 0.2191], ["Ga", 0.5, 0.5, 0.2191], ["Ga", 0.6667, 0.8333, 0.2191], ["Ga", 0.5, 0.0, 0.2191], ["Ga", 0.6667, 0.3333, 0.2191], ["Ga", 0.8333, 0.6667, 0.2191], ["Ga", 0.8333, 0.1667, 0.2191], ["N", 0.1667, 0.6667, 0.2326], ["N", 0.3333, 1.0, 0.2326], ["N", 0.1667, 0.1667, 0.2326], ["N", 0.3333, 0.5, 0.2326], ["N", 0.5, 0.8333, 0.2326], ["N", 0.5, 0.3333, 0.2326], ["N", 0.6667, 0.6667, 0.2326], ["N", 0.8333, 1.0, 0.2326], ["N", 0.6667, 0.1667, 0.2326], ["N", 0.8333, 0.5, 0.2326], ["N", 0.0, 0.8333, 0.2326], ["N", 1.0, 0.3333, 0.2326], ["H", 0.3333, 1.0, 0.2541], ["H", 0.1667, 0.1667, 0.2541], ["H", 0.3333, 0.5, 0.2541], ["H", 0.5, 0.8333, 0.2541], ["H", 0.6667, 0.6667, 0.2541], ["H", 0.6667, 0.1667, 0.2541], ["H", 0.8333, 0.5, 0.2541], ["H", 0.0, 0.8333, 0.2541], ["H", 1.0, 0.3333, 0.2541], ["La", 0.22, 0.6725, 0.8975], ["O", 0.5311, 0.8857, 0.9122], ["O", 0.6363, 0.3647, 0.7402], ["La", 0.0018, 0.1754, 0.9274], ["O", 0.4836, 0.0333, 0.7274], ["N", 0.8849, 0.7409, 0.6938], ["O", 0.8986, 0.3793, 0.7717], ["Al", 0.931, 0.855, 0.6529], ["O", 0.942, 0.1871, 0.8809], ["Al", 0.2405, 0.1686, 0.7464], ["O", 0.054, 0.0245, 0.81], ["Al", 0.9653, 0.6696, 0.9449], ["Al", 0.9938, 0.8767, 0.8992], ["O", 0.8665, 0.7454, 0.8199], ["O", 0.6872, 0.3478, 0.6278], ["N", 0.8777, 0.9739, 0.6698], ["Al", 0.6039, 0.0199, 0.8263], ["O", 0.9601, 0.5123, 0.9565], ["O", 0.0059, 0.2683, 0.6812], ["Al", 0.5097, 0.0005, 0.8898], ["N", 0.2691, 0.1541, 0.7086], ["Al", 0.7762, 0.8333, 0.6947], ["Al", 0.1768, 0.6311, 0.7252], ["O", 0.3889, 0.0133, 0.6795], ["O", 0.8385, 0.2035, 0.6338], ["O", 0.1513, 0.4385, 0.8258], ["Al", 0.9889, 0.5702, 0.7749], ["N", 0.8115, 0.6792, 0.6368], ["Al", 0.4968, 0.5342, 0.8897], ["Al", 0.4236, 0.3281, 0.8487], ["O", 0.095, 0.1736, 0.7583], ["O", 0.6494, 0.8827, 0.8263], ["La", 0.7382, 0.8983, 0.8728], ["N", 0.648, 0.3288, 0.9585], ["O", 0.1755, 0.8419, 0.7233], ["O", 0.4271, 0.933, 0.8173], ["Al", 0.5065, 0.7401, 0.7076], ["Al", 0.6614, 0.7939, 0.7529], ["Al", 0.4894, 0.1531, 0.948], ["Al", 0.9712, 0.0616, 0.7821], ["Al", 0.5654, 0.75, 0.8015], ["O", 0.0388, 0.5574, 0.8695], ["O", 0.3671, 0.3434, 0.7566], ["N", 0.602, 0.3696, 0.8569], ["La", 0.5032, 0.2634, 0.7848], ["Al", 0.3003, 0.8459, 0.8427], ["O", 0.315, 0.6951, 0.8534], ["Al", 0.3006, 0.0575, 0.8896], ["Al", 0.8348, 0.7477, 0.7843], ["O", 0.6726, 0.8492, 0.9628], ["Al", 0.1469, 0.4291, 0.6911], ["N", 0.4933, 0.4898, 0.6298], ["N", 0.8711, 0.9208, 0.9149], ["O", 0.6884, 0.8795, 0.7195], ["N", 0.3665, 0.449, 0.8619], ["La", 0.4922, 0.4277, 0.7152], ["Al", 0.0334, 0.8824, 0.8295], ["Al", 0.4868, 0.8207, 0.6428], ["Al", 0.3459, 0.9958, 0.6441], ["O", 0.1599, 0.0055, 0.9139], ["O", 0.9923, 0.9145, 0.8639], ["O", 0.6595, 0.6663, 0.8768], ["O", 0.1829, 0.3386, 0.6283], ["La", 0.3659, 0.8749, 0.7673], ["N", 0.1923, 0.8208, 0.6349], ["Al", 0.3169, 0.0171, 0.7145], ["N", 0.3238, 0.9124, 0.8796], ["Al", 0.6133, 0.3217, 0.8931], ["O", 0.3952, 0.5716, 0.9141], ["O", 0.0081, 0.506, 0.6286], ["La", 0.8161, 0.5764, 0.8561], ["Al", 0.1544, 0.6493, 0.6473], ["O", 0.2013, 0.3827, 0.9597], ["Al", 0.634, 0.4877, 0.947], ["O", 0.1534, 0.831, 0.8282], ["O", 0.6188, 0.4426, 0.6732], ["Al", 0.6337, 0.6556, 0.6446], ["Al", 0.0289, 0.4885, 0.8362], ["Al", 0.3623, 0.5266, 0.9488], ["O", 0.9883, 0.5701, 0.7261], ["O", 0.9998, 0.9815, 0.9639], ["O", 0.1215, 0.8153, 0.9612], ["O", 0.5329, 0.6359, 0.7335], ["O", 0.4011, 0.6083, 0.8059], ["O", 0.3542, 0.2874, 0.8145], ["Al", 0.8419, 0.2643, 0.8017], ["Al", 0.9909, 0.7318, 0.7248], ["O", 0.8732, 0.3218, 0.8388], ["Al", 0.8114, 0.2378, 0.8728], ["O", 0.7124, 0.1327, 0.6865], ["O", 0.9287, 0.6935, 0.7625], ["O", 0.8513, 0.8992, 0.7662], ["O", 0.5708, 0.4423, 0.9122], ["Al", 0.8118, 0.3349, 0.9411], ["O", 0.4851, 0.9672, 0.6287], ["N", 0.7793, 0.3306, 0.9029], ["O", 0.654, 0.675, 0.7828], ["O", 0.8577, 0.4506, 0.6753], ["O", 0.3012, 0.434, 0.6781], ["O", 0.1625, 0.5909, 0.6809], ["O", 0.3301, 0.6482, 0.6322], ["O", 0.381, 0.6932, 0.9617], ["O", 0.4993, 0.5059, 0.9639], ["O", 0.5035, 0.8495, 0.6785], ["Al", 0.8487, 0.1241, 0.6685], ["O", 0.1692, 0.639, 0.7661], ["O", 0.9894, 0.7194, 0.9095], ["O", 0.5628, 0.8486, 0.7725], ["N", 0.802, 0.6635, 0.9583], ["O", 0.609, 0.6895, 0.6799], ["O", 0.6611, 0.1569, 0.8009], ["O", 0.3154, 0.0742, 0.7622], ["O", 0.3607, 0.7347, 0.7242], ["Al", 0.8457, 0.3661, 0.6438], ["La", 0.8042, 0.3309, 0.7238], ["Al", 0.5371, 0.0108, 0.694], ["Al", 0.1617, 0.9895, 0.9508], ["Al", 0.8196, 0.8406, 0.9483], ["Al", 0.3259, 0.5532, 0.8389], ["O", 0.1556, 0.4547, 0.727], ["N", 0.3264, 0.1317, 0.9615], ["Al", 0.8019, 0.5736, 0.6719], ["Al", 0.3302, 0.4799, 0.6423], ["O", 0.9641, 0.5593, 0.812], ["N", 0.8539, 0.2063, 0.9564], ["La", 0.1143, 0.21, 0.8427], ["La", 0.2272, 0.4337, 0.7729], ["O", 0.618, 0.7948, 0.6278], ["O", 0.0514, 0.9832, 0.6297], ["O", 0.4794, 0.1432, 0.909], ["O", 0.5043, 0.0016, 0.9617], ["N", 0.6479, 0.0721, 0.8641], ["Al", 0.5323, 0.3456, 0.6426], ["N", 0.3743, 0.1729, 0.6341], ["Al", 0.5273, 0.8603, 0.948], ["O", 0.9339, 0.1736, 0.8015], ["O", 0.2926, 0.1733, 0.8673], ["La", 0.159, 0.1635, 0.6677]]}, "definitions": "The barrier for holes is the channel's valence edge less the insulator's, and that for electrons is the insulator's conduction edge less the channel's. By our own rule, the glass's valence edge passes over one filled level for every 20 anions, which in oxides usually puts it 0.2 to 0.7 eV under the highest, and with nitrogen can put it further. Its conduction edge passes over up to as many empty levels that are spread over fewer than ten atoms.", "run_times": ["r²SCAN and HSE06 on the channel's crystal (4 atoms): 11 s on 16 vCPUs (Intel Xeon).", "melt, quench and vibrations of the glass with PET-MAD, 6 runs (118 atoms): 2,097 to 2,229 s each on 4 vCPUs (AMD EPYC).", "r²SCAN relaxation of the glass in the DFT code, 6 runs (118 atoms): 132 to 334 s each on 16 vCPUs (Intel Xeon).", "levels of the glass in the DFT code, once with HSE06 and twice with dielectric-dependent PBE0, 6 runs (118 atoms): 230 to 458 s each on 16 vCPUs (AMD EPYC, Intel Xeon).", "melt and quench of the insulator on the channel with PET-MAD, 10 runs (306 atoms): 1,052 to 4,009 s each on 16 vCPUs (AMD EPYC, Intel Xeon).", "r²SCAN relaxation of the stack in the DFT code, 10 runs (396 atoms): 361 to 1,203 s each on 16 vCPUs (AMD EPYC, Intel Xeon)."]}